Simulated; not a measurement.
{"formula": "BN", "space_group": "F-43m", "property": "a dopant's or impurity's charge states, levels and formation energy", "of": {"defect": "As on N's site"}, "series": ["Guests on N's site in BN (F-43m)", "As on N's site in different crystals"], "results": {"r²SCAN": {"method": {"name": "r²SCAN supercell at one k-point, searched from several starting structures in PBEsol, corrected for its size, and set against HSE06's band edges, with the energies of the states that are stable or nearly so from a larger supercell of 280 atoms", "program": "VASP 6.6.1 for the supercells and the alignment of the band edges, and our DFT code for the host's permittivities, gap in HSE06 and competing phases, with our own scripts for the search, the relaxations and the size correction", "known_error": "As it's run here, against 16 measured levels of s and p elements on a site (12 in Si or Ge), this method was 0.09 eV off on average, or 7% of the gap (34% at worst), where guessing mid-gap is 31% off. That passed our mark. It gave no value for 2 more. The tests of the method as it's run here weren't blind: the calculation, and our rules for which values count, were refined after results on those cases had been seen, though nothing was fitted to them. Formation energies were checked only for 8 interstitial 3d metals in Si, and were 0.43 eV (16%) from measured ones on average, and mostly too low.", "formation_energies": "They are VASP's, all lowered by 0.29 eV, which is our DFT code's difference from it on single points at a charge of 0, each with its own elements. That is because VASP's PAW files here are lighter."}, "values": {"host_band_gap_in_HSE06_eV": 5.79, "stable_charges": [2, 1, 0], "transition_levels": [{"charges": "+2/+1", "above_valence_band_eV": 0.33, "below_conduction_band_eV": 5.46}, {"charges": "+1/0", "above_valence_band_eV": 1.08, "below_conduction_band_eV": 4.71}], "formation_energy_with_fermi_level_at_valence_band_top_eV": {"+3": 6.7, "+2": 6.24, "+1": 6.57, "0": 7.65}, "formation_energy_with_fermi_level_in_mid_gap_eV": 7.65, "growth_for_these_energies": {"favours_the_defect": "most", "chemical_potentials_from_elements_at_0_K_eV": {"As": 0.0, "N": -2.39}, "in_equilibrium_with": ["elemental As", "solid B₆As from the Materials Project"]}, "unpaired_electrons": {"+2": null, "+1": 1, "0": 0}, "capture_of_a_carrier": {"charge_before": 1, "captures": "electron", "zero_phonon_line_eV": 4.71, "relaxation_energy_eV": 0.52, "mean_phonon_energy_meV": 136, "huang_rhys_factor": 3.8, "classical_barrier_to_nonradiative_capture_eV": 8.39, "emission_peak_if_radiative_eV": 4.18, "emission_width_at_300_K_eV": 0.63}}, "bader_charges": {"method": "Bader's partition of r²SCAN's density in our DFT code, on VASP's structures and spins, in units of e. They are usually much smaller than formal charges.", "by_the_cell's_charge": {"+2": {"guest": -0.68, "atom_that_it_replaces": -2.26, "nearest_neighbours": [{"element": "B", "count": 4, "mean_charge": 2.06, "in_the_perfect_crystal": 2.26}]}, "+1": {"guest": -0.93, "atom_that_it_replaces": -2.26, "nearest_neighbours": [{"element": "B", "count": 4, "mean_charge": 2.02, "in_the_perfect_crystal": 2.26}]}, "0": {"guest": -1.06, "atom_that_it_replaces": -2.26, "nearest_neighbours": [{"element": "B", "count": 4, "mean_charge": 1.94, "in_the_perfect_crystal": 2.26}]}}}, "second_code": {"method": "Our DFT code repeated the stable states in r²SCAN as single points on VASP's structures and spins, with its own PAW files and its own energies of the elements. It then searched each for a lower electronic state, with the spin free and the atoms held. The structures, the band edges, any change in a larger supercell and any hydrogen-like estimate are taken from the first calculation, so those aren't checked.", "levels_above_valence_band": {"(+2/+1)": {"VASP_eV": 0.33, "dft_eV": 0.32, "difference_as_percent_of_the_gap": -0.2}, "(+1/0)": {"VASP_eV": 1.08, "dft_eV": 1.06, "difference_as_percent_of_the_gap": -0.4}}, "formation_energy_from_the_elements_in_mid_gap": {"VASP_eV": 10.32, "dft_eV": 10.04, "difference_as_percent": -2.8}, "search_by_charge": {"+2": "It found no state more than 0.05 eV lower.", "+1": "It found no state more than 0.05 eV lower.", "0": "It found no state more than 0.05 eV lower."}}, "g0w0": {"method": "Our DFT code ran G₀W₀ from r²SCAN, without spin–orbit coupling, on the host's own cell, with a k-mesh of 6×6×6, and on the defect's closed shells, with the supercell's 128 sites and one k-point. A closed shell's quasiparticle gives the level with the atoms held, and our own code corrects that for the cell's size, taking its charge as a point. VASP's energy of the relaxation that follows is added where an electron leaves, and subtracted where one arrives. A level that takes several electrons at once is the mean of its steps. These levels weren't converged in the cell's size or checked against measurements, and a d or f level can depend strongly on the functional from which G₀W₀ starts.", "host's_gap_eV": 6.64, "levels": {"(+2/+1)": {"r²SCAN's_level_as_percent_of_HSE06's_gap": 6, "G₀W₀'s_level_above_its_valence_band_eV": 0.36, "as_percent_of_its_gap": 5, "steps": [{"from_charge": 2, "to_charge": 1, "G₀W₀'s_level_with_the_atoms_held_eV": 0.96, "r²SCAN's_relaxation_energy_eV": 0.5, "change_in_a_larger_supercell_eV": -0.1}]}, "(+1/0)": {"r²SCAN's_level_as_percent_of_HSE06's_gap": 19, "G₀W₀'s_level_above_its_valence_band_eV": 1.01, "as_percent_of_its_gap": 15, "steps": [{"from_charge": 0, "to_charge": 1, "G₀W₀'s_level_with_the_atoms_held_eV": 0.71, "r²SCAN's_relaxation_energy_eV": 0.45, "change_in_a_larger_supercell_eV": -0.15}]}}}}, "HSE06": {"method": {"name": "HSE06 supercell at one k-point, with the atoms relaxed from where r²SCAN left them after a search in PBEsol, and corrected for its size, with r²SCAN's changes of energy in a larger supercell of 280 atoms", "program": "Our DFT code, after the semilocal runs in VASP 6.6.1, with our own scripts for the search, the relaxations and the size correction", "known_error": "As it's run here, against 18 measured levels of s and p elements on a site (13 in Si or Ge), this method was 0.08 eV off on average, or 9% of the gap (36% at worst), and mostly too high, where guessing mid-gap is 32% off. That passed our mark. The tests of the method as it's run here weren't blind: the calculation, and our rules for which values count, were refined after results on those cases had been seen, though nothing was fitted to them."}, "values": {"host_band_gap_eV": 5.79, "stable_charges": [2, 1, 0], "transition_levels": [{"charges": "+2/+1", "above_valence_band_eV": 0.07, "below_conduction_band_eV": 5.72}, {"charges": "+1/0", "above_valence_band_eV": 0.77, "below_conduction_band_eV": 5.02}]}}, "DD-RSH-CAM": {"method": {"name": "DD-RSH-CAM supercell at one k-point, with the atoms relaxed from where r²SCAN left them after a search in PBEsol, and corrected for its size, with r²SCAN's changes of energy in a larger supercell of 280 atoms", "program": "Our DFT code, after the semilocal runs in VASP 6.6.1, with our own scripts for the search, the relaxations and the size correction", "known_error": "As it's run here, against 16 measured levels of s and p elements on a site (13 in Si or Ge), this method was 0.10 eV off on average, or 10% of the gap (42% at worst), and mostly too high, where guessing mid-gap is 31% off. That passed our mark. It gave no value for 2 more. The tests of the method as it's run here weren't blind: the calculation, and our rules for which values count, were refined after results on those cases had been seen, though nothing was fitted to them."}, "values": {"host_band_gap_eV": 6.54, "stable_charges": [2, 1, 0], "transition_levels": [{"charges": "+2/+1", "above_valence_band_eV": 0.51, "below_conduction_band_eV": 6.03}, {"charges": "+1/0", "above_valence_band_eV": 1.22, "below_conduction_band_eV": 5.33}], "capture_of_a_carrier": {"charge_before": 1, "captures": "electron", "zero_phonon_line_eV": 5.33, "relaxation_energy_eV": 0.73, "mean_phonon_energy_meV": 137, "huang_rhys_factor": 5.3, "classical_barrier_to_nonradiative_capture_eV": 7.26, "emission_peak_if_radiative_eV": 4.6, "emission_width_at_300_K_eV": 0.75}}}}, "formation_energy_from_the_elements_in_mid_gap": {"about": "The guest comes from its element at 0 K, and any atom that it replaces returns to its own, so no compound limits their chemical potentials. The Fermi level is in the middle of HSE06's gap, and each method has its own lowest charge there. The elements have r²SCAN's structures and magnetic orders in each method, but for weak moments and moves worth under 0.05 eV, and any change that r²SCAN found in a larger supercell is added in each. Unless it's noted otherwise, the r²SCAN and rev-vdW-DF2 values are VASP's, shifted by our DFT code's difference from it on single points in r²SCAN. The HSE06 value comes from the same code and supercells as its levels, with no dispersion forces. The rev-vdW-DF2 value comes from single points in VASP on r²SCAN's structures and spins, at each charge within 0.5 eV of the lowest in r²SCAN. HSE06's and rev-vdW-DF2's formation energies haven't been checked against measurements. The shift of VASP's values is 0.29 eV downwards.", "r²SCAN": {"program": "VASP, shifted towards our DFT code", "charge": 0, "energy_eV": 10.04}, "HSE06": {"program": "our DFT code", "charge": 0, "energy_eV": 9.68, "by_charge_with_fermi_level_at_valence_band_top_eV": {"+2": 8.85, "+1": 8.91, "0": 9.68}}, "rev-vdW-DF2": {"program": "VASP, shifted towards our DFT code", "charge": 0, "energy_eV": 9.93}, "agreement": {"on_the_sign": "they agree", "spread_eV": 0.36, "spread_as_percent_of_the_mean_size": 4}}, "explaining_quantities": {"about": "These are for the first supercell, and the charges that came out stable, except those whose energy is only an estimate. Each functional relaxes from the last one's structure, and stops once it's predicted to gain under 8 meV more (16 in r²SCAN, after its first step), so distances may be a few hundredths of an Å off its own minimum, or still the last one's. One k-point can split bonds that should be equal, by as much as 6% for a soft centre in a narrow gap, and so a splitting of that size doesn't show a real distortion. A guest's move off its site may be false too. Orbitals are Kohn–Sham ones at the supercell's one k-point, which misses the band edges, and count from that functional's own valence-band top with no correction for the cell's charge, so they aren't transition levels. The nearest atoms needn't all be bonded.", "host_band_edges_on_r²SCAN's_structure_with_the_mean_potentials_aligned": {"r²SCAN": {"valence_band_top_eV": 0.0, "conduction_band_bottom_eV": 4.98}, "HSE06": {"valence_band_top_eV": -0.7, "conduction_band_bottom_eV": 5.09}}, "host_static_permittivity_in_r²SCAN_principal_values": [6.9, 6.9, 6.9], "r²SCAN": {"moments_and_shares": "within VASP's atomic spheres", "nearest_atoms_of_the_replaced_atom_Å": {"B": [1.56, 1.56, 1.56, 1.56]}, "by_charge": {"+2": {"is_settled": false, "nearest_atoms_Å": {"B": [1.8, 1.8, 1.86, 1.98]}, "guest_off_its_site_Å": 0.07, "largest_move_of_a_host_atom_Å": 0.35, "the_cell's_moment_μB": 0, "highest_filled_orbital": {"eV": -0.04, "percent_on_the_guest": 22}, "lowest_empty_orbital": {"eV": 0.69, "percent_on_the_guest": 26}}, "+1": {"nearest_atoms_Å": {"B": [1.8, 1.81, 1.86, 1.86]}, "guest_off_its_site_Å": 0.03, "largest_move_of_a_host_atom_Å": 0.28, "the_cell's_moment_μB": 1, "moment_on_the_guest_μB": 0.23, "highest_filled_orbital": {"eV": 0.32, "percent_on_the_guest": 20}, "lowest_empty_orbital": {"eV": 0.9, "percent_on_the_guest": 26}}, "0": {"nearest_atoms_Å": {"B": [1.81, 1.81, 1.82, 1.82]}, "guest_off_its_site_Å": 0.0, "largest_move_of_a_host_atom_Å": 0.25, "the_cell's_moment_μB": 0, "highest_filled_orbital": {"eV": 0.71, "percent_on_the_guest": 25}, "lowest_empty_orbital": {"eV": 5.69, "percent_on_the_guest": 2}}}}, "HSE06": {"moments_and_shares": "Hirshfeld's and Voronoi's, in our DFT code", "nearest_atoms_of_the_replaced_atom_Å": {"B": [1.56, 1.56, 1.56, 1.56]}, "by_charge": {"+2": {"nearest_atoms_Å": {"B": [1.82, 1.83, 1.85, 2.06]}, "guest_off_its_site_Å": 0.09, "largest_move_of_a_host_atom_Å": 0.41, "the_cell's_moment_μB": 0, "highest_filled_orbital": {"eV": -0.03, "percent_on_the_guest": 17}, "lowest_empty_orbital": {"eV": 1.67, "percent_on_the_guest": 25}}, "+1": {"nearest_atoms_Å": {"B": [1.82, 1.82, 1.85, 1.93]}, "guest_off_its_site_Å": 0.05, "largest_move_of_a_host_atom_Å": 0.32, "the_cell's_moment_μB": 1, "moment_on_the_guest_μB": 0.28, "highest_filled_orbital": {"eV": 0.41, "percent_on_the_guest": 17}, "lowest_empty_orbital": {"eV": 1.82, "percent_on_the_guest": 24}}, "0": {"no_atom_moved_in_this_functional": true, "nearest_atoms_Å": {"B": [1.81, 1.81, 1.82, 1.82]}, "guest_off_its_site_Å": 0.0, "largest_move_of_a_host_atom_Å": 0.25, "the_cell's_moment_μB": 0, "highest_filled_orbital": {"eV": 0.71, "percent_on_the_guest": 19}, "lowest_empty_orbital": {"eV": 6.52, "percent_on_the_guest": 1}}}}, "DD-RSH-CAM": {"moments_and_shares": "Hirshfeld's and Voronoi's, in our DFT code", "nearest_atoms_of_the_replaced_atom_Å": {"B": [1.56, 1.56, 1.56, 1.56]}, "by_charge": {"+2": {"nearest_atoms_Å": {"B": [1.83, 1.83, 1.85, 2.07]}, "guest_off_its_site_Å": 0.1, "largest_move_of_a_host_atom_Å": 0.41, "the_cell's_moment_μB": 0, "highest_filled_orbital": {"eV": 0.03, "percent_on_the_guest": 18}, "lowest_empty_orbital": {"eV": 2.53, "percent_on_the_guest": 26}}, "+1": {"nearest_atoms_Å": {"B": [1.82, 1.82, 1.84, 1.92]}, "guest_off_its_site_Å": 0.04, "largest_move_of_a_host_atom_Å": 0.32, "the_cell's_moment_μB": 1, "moment_on_the_guest_μB": 0.28, "highest_filled_orbital": {"eV": 0.41, "percent_on_the_guest": 17}, "lowest_empty_orbital": {"eV": 2.59, "percent_on_the_guest": 25}}, "0": {"no_atom_moved_in_this_functional": true, "nearest_atoms_Å": {"B": [1.81, 1.81, 1.82, 1.82]}, "guest_off_its_site_Å": 0.0, "largest_move_of_a_host_atom_Å": 0.25, "the_cell's_moment_μB": 0, "highest_filled_orbital": {"eV": 0.77, "percent_on_the_guest": 20}, "lowest_empty_orbital": {"eV": 7.3, "percent_on_the_guest": 1}}}}}, "structure": {"host": {"relaxed_in": "r²SCAN", "relaxed_by": "our DFT code", "cell": {"a": 3.61}, "sites": [["B", "4a", 0, 0, 0], ["N", "4c", 0.25, 0.25, 0.25]], "starting_structure": "a measured one from the Crystallography Open Database"}, "defect_in_r²SCAN": {"supercell_vectors_Å": [[-7.219, 0.0, 7.219], [0.0, 7.219, 7.219], [-7.219, 7.219, 0.0]], "the_16_nearest_atoms_from_the_guest_by_charge_Å": {"+2, not settled": [["B", 1.1, -1.03, 0.99], ["B", -1.02, 1.11, 0.99], ["B", -1.0, -1.01, -1.2], ["B", 1.11, 1.11, -1.2], ["N", -1.77, -1.77, -0.05], ["N", 1.8, 1.8, -0.04], ["N", -1.82, 0.04, 1.8], ["N", 0.04, -1.82, 1.8], ["N", 1.88, 0.01, 1.81], ["N", 0.01, 1.89, 1.81], ["N", -1.83, 1.89, -0.05], ["N", 1.88, -1.83, -0.05], ["N", 1.85, 0.02, -1.89], ["N", -1.82, 0.03, -1.92], ["N", 0.02, 1.85, -1.89], ["N", 0.02, -1.82, -1.92]], "+1": [["B", 1.05, -1.06, 1.02], ["B", -1.05, 1.06, 1.02], ["B", -1.04, -1.05, -1.13], ["B", 1.04, 1.05, -1.13], ["N", 1.82, 1.82, -0.03], ["N", -1.82, -1.82, -0.03], ["N", -1.85, 0.01, 1.82], ["N", 1.85, -0.01, 1.82], ["N", -0.01, 1.86, 1.82], ["N", 0.01, -1.86, 1.83], ["N", 1.85, -1.86, -0.02], ["N", -1.86, 1.86, -0.02], ["N", 1.84, 0.0, -1.88], ["N", -1.84, 0.0, -1.89], ["N", 0.0, -1.84, -1.89], ["N", 0.0, 1.85, -1.89]], "0": [["B", -1.05, -1.05, -1.05], ["B", 1.05, 1.05, -1.05], ["B", -1.05, 1.05, 1.05], ["B", 1.05, -1.05, 1.05], ["N", 1.85, -1.85, 0.01], ["N", -1.86, 0.01, 1.85], ["N", 1.86, -0.01, 1.85], ["N", 0.01, -1.85, 1.85], ["N", -1.85, 1.86, 0.01], ["N", -0.01, 1.86, 1.85], ["N", -0.01, -1.85, -1.86], ["N", -1.85, -0.01, -1.86], ["N", -1.86, -1.86, -0.01], ["N", 1.86, 0.01, -1.86], ["N", 0.01, 1.86, -1.86], ["N", 1.86, 1.86, -0.01]]}}}, "notes": {"on all the methods": ["Charges from +4 to −2 were calculated, in a supercell of 128 atoms whose images lie 10.2 Å apart. There, at one mean-value k-point, away from Γ, VASP relaxed 37 defect structures with PBEsol, and then, with r²SCAN, the best at each charge that the defect held. A relaxation stops, often at its first step in the second functional, once it is predicted to gain under 4 meV more in the first or 8 meV in the second (16 after its first step), and that gain is counted. One that runs out of steps may have up to 50 meV left. The size correction (after Kumagai and Oba) uses a static permittivity of 6.9. Of the structures in PBEsol, 16 began from random distortions, at charges of +3, +2, +1 and 0. Where PBEsol left other forms near the best there, the lowest few were relaxed in r²SCAN too. That stage found no clearly lower state that is counted.", "An electron that might trap itself beside it wasn't sought.", "Only the nearest neighbours are listed, so longer bonds may be left out.", "Every value leaves out spin–orbit coupling, which in r²SCAN hardly changes the host's gap.", "The host was relaxed with its symmetry kept. On a coarser k-mesh that both codes took, VASP's gap with the supercell's PAW files differs from our DFT code's in HSE06 by −0.008 eV (−0.1%), and in DD-RSH-CAM by −0.005 eV (−0.1%).", "DD-RSH-CAM's share of exact exchange comes from the electronic permittivity in r²SCAN, and wasn't made self-consistent. Fitted to the screening in the random-phase approximation on r²SCAN's bands, its inverse range is 1.65 Å⁻¹.", "The search can still miss a lower structure. In 91 settled defects of a random sample, twelve further random starting structures at each charge that they held lowered the least energy at some Fermi level by over 0.1 eV in 11, in r²SCAN's first supercell. The median of those falls was 0.4 eV (17% of the gap), and the largest 1.9 eV. Counting unstable charges too, 27 of 424 states fell by over 0.1 eV. This record's values include no such further random structures.", "To scale any error here, 0.1 eV is 1.7% of this crystal's gap in HSE06. The tests and other runs of ours that the methods' notes cite mostly used earlier builds of the programs."], "on r²SCAN": ["Aligned by the mean electrostatic potential, HSE06's valence-band top lies 0.70 eV below r²SCAN's, and its conduction-band bottom 0.11 eV above r²SCAN's, whose gap is 4.98 eV with the supercell's settings. Unless it is said below, a deep level stays put while those edges move, so its depth changes by that edge's shift.", "With r²SCAN, VASP also relaxed the states that are stable or nearly so in a larger supercell, of 280 atoms whose images lie 13.0 Å apart, and corrected them likewise. That changed their energies by +0.03 eV at +2, −0.07 eV at +1, −0.02 eV at +1 with the hole trapped and −0.22 eV at 0. The results include those changes, while the structures and the relaxation that follows a capture are the first cell's. Any other charge takes the change of the nearest one that was repeated without a trapped carrier. Counting from the valence-band top, the first cell alone gave (+2/+1) unsettled at 0.38 eV; (+1/0) at 1.28 eV. A still larger cell might move (+1/0) and the formation energy by up to as much again, either way.", "At a charge of 0, it has 4 B at 1.81 Å, where N had 4 B at 1.56 Å. At a charge of +1, with one unpaired electron, it has 4 B at 1.80 to 1.86 Å, where N had 4 B at 1.56 Å. At a charge of +2, it has 4 B at 1.80 to 1.98 Å, where N had 4 B at 1.56 Å.", "At a charge of +1 the defect can capture an electron from the conduction-band bottom, which frees 4.71 eV. The atoms then move, by 0.5 amu^½ Å in mass-weighted distance, and give 0.52 eV to phonons, so the emission peaks at 4.18 eV. Of that relaxation, 0.17 eV is the correction for the cell's size, mostly for the ions' polarisation beyond it. The motion and its forces are only those within the cell. By the forces that set off that motion, the phonons' mean energy is 136 meV, and so the Huang–Rhys factor is 3.8. That makes the band 0.63 eV wide at half its height in the cold, and 0.63 eV at 300 K. The two states' parabolas cross 8.4 eV up, which is the classical barrier to capture without light. Any error in HSE06's gap passes into these energies. Stiff modes rule the phonons' mean energy, so the Huang–Rhys factor is a lower bound. In our tests of an earlier version of this method in GaN, emission peaks were 0.15 to 0.9 eV too low, or 4 to 26% of its gap.", "The spin isn't settled, since in the first supercell, with two unpaired electrons the charge of +2 lies only about 0.14 eV higher than with none.", "With the Fermi level at the valence-band top, the formation energy is 7.86 eV at a charge of +4. By these runs that charge is never stable, and in a larger cell the defect may not keep it.", "N₂ is taken as no richer than at 1000 K and 1 bar, and all else is at 0 K.", "The supercell's shape and volume were held, and the strain around this As reaches its images, so the formation energies may be too high or too low.", "At a charge of +3, where it isn't stable, the last carriers may be the band's own, which only so small a cell holds near the defect. The size correction reaches 2.9 eV in the first supercell, so the energy at a charge of +3 is less sure. The level (+2/+1) lies inside r²SCAN's own valence band, and would leave the gap if it moved with that edge to HSE06's. HSE06 often makes so wide a gap too narrow, by a few tenths of an eV or, in the widest, by over 2 eV, so levels may lie further from one edge or both than is given, and one just inside the true gap may be missed. The edges' error also passes into the formation energies of charged states, and of those with a shallow or localised carrier.", "The chemical potentials rest on energies at 0 K in r²SCAN, by our DFT code, of the elements, the host and any competing phases, each relaxed within its symmetry and searched for lower magnetic states in small cells. Those phases were picked from lists of known and predicted crystals by earlier calculations and learned potentials' estimates, so one may have been missed. Unmeasured cells that seem to be only the host with a little of the guest weren't counted."], "on HSE06": ["Our DFT code then relaxed the perfect cell and eight of the defect's structures in HSE06, on the same lattice. The perfect cell's atoms hardly moved. The valence-band top is the perfect cell's highest level, moved by HSE06's step from its k-point to the true top, and the gap of 5.8 eV is HSE06's by our DFT code.", "At each structure's end our DFT code searched for a lower electronic state, with the net spin free. The atoms were held in that search, so it can miss a state that is lower only once they have moved. For the states that count it found none more than 0.03 eV lower.", "With r²SCAN, VASP also relaxed the states that are stable or nearly so in a larger supercell, of 280 atoms whose images lie 13.0 Å apart, and corrected them likewise. That changed their energies by +0.03 eV at +2, −0.07 eV at +1 and −0.22 eV at 0. HSE06 wasn't run in that cell, and its energies at those charges are given the same changes. A still larger cell might move a level by up to as much again, either way. Any other charge takes the change of the nearest one that was repeated without a trapped carrier. Where its own hole is spread and not trapped, that state takes the change of the one without it.", "No negative state was found to be stable in the gap.", "Counting from the valence-band top, the study from r²SCAN's energies, in the same gap, has (+2/+1) at 0.33 eV; (+1/0) at 1.08 eV.", "At a charge of 0, it has 4 B at 1.81 Å, where N had 4 B at 1.56 Å. At a charge of +1, with one unpaired electron and 41% of the atoms' spin on one As and one B, it has 4 B at 1.82 to 1.93 Å, where N had 4 B at 1.56 Å. At a charge of +2, it has 4 B at 1.82 to 2.06 Å, where N had 4 B at 1.56 Å.", "The defect's own relaxation in HSE06 gained 0.12 eV at +4, 0.08 eV at +3, 0.10 eV at +2, 0.00 eV at +1 and 0.00 eV at 0.", "Of that relaxation, 0.17 eV is the correction for the cell's size, mostly for the ions' polarisation beyond it. The motion and its forces are only those within the cell. That makes the band 0.75 eV wide at half its height in the cold, and 0.76 eV at 300 K. The two states' parabolas cross 6.0 eV up, which is the classical barrier to capture without light. Any error in HSE06's gap passes into these energies. Stiff modes rule the phonons' mean energy, so the Huang–Rhys factor is a lower bound. This hybrid's light, as it's calculated here, wasn't checked against measurement.", "That near the valence-band top, and at so high a charge, (+2/+1) may not lie in the gap at all, given the error of the correction for the cell's size.", "HSE06 often makes so wide a gap too narrow, by a few tenths of an eV or, in the widest, by over 2 eV, so levels may lie further from one edge or both than is given, and one just inside the true gap may be missed."], "on DD-RSH-CAM": ["Our DFT code then relaxed the perfect cell and eight of the defect's structures in DD-RSH-CAM, on the same lattice. The perfect cell's atoms hardly moved. The valence-band top is the perfect cell's highest level, moved by DD-RSH-CAM's step from its k-point to the true top, and the gap of 6.5 eV is DD-RSH-CAM's by our DFT code. DD-RSH-CAM's share of exact exchange falls from 100% at short range to 22% at long range, which is the inverse of the crystal's electronic permittivity, and is half way between at 0.3 Å.", "At each structure's end our DFT code searched for a lower electronic state, with the net spin free. The atoms were held in that search, so it can miss a state that is lower only once they have moved. For the states that count it found none more than 0.03 eV lower.", "With r²SCAN, VASP also relaxed the states that are stable or nearly so in a larger supercell, of 280 atoms whose images lie 13.0 Å apart, and corrected them likewise. That changed their energies by +0.03 eV at +2, −0.07 eV at +1 and −0.22 eV at 0. DD-RSH-CAM wasn't run in that cell, and its energies at those charges are given the same changes. A still larger cell might move a level by up to as much again, either way. Any other charge takes the change of the nearest one that was repeated without a trapped carrier. Where its own hole is spread and not trapped, that state takes the change of the one without it.", "As the Fermi level rises through the gap, the defect's charge goes from +2 to +1, then 0. (+2/+1) lies 0.51 eV above the valence-band top and 6.03 eV below the conduction-band bottom. (+1/0) lies 1.22 eV above the valence-band top and 5.33 eV below the conduction-band bottom. No negative state was found to be stable in the gap.", "Counting from the valence-band top, the study from r²SCAN's energies, in HSE06's gap of 5.8 eV, has (+2/+1) at 0.33 eV; (+1/0) at 1.08 eV. That puts (+2/+1) 5.46 eV and (+1/0) 4.71 eV below HSE06's conduction-band bottom.", "At a charge of 0, it has 4 B at 1.81 Å, where N had 4 B at 1.56 Å. At a charge of +1, with one unpaired electron and 42% of the atoms' spin on one As and one B, it has 4 B at 1.82 to 1.92 Å, where N had 4 B at 1.56 Å. At a charge of +2, it has 4 B at 1.83 to 2.07 Å, where N had 4 B at 1.56 Å.", "The defect's own relaxation in DD-RSH-CAM gained 0.19 eV at +4, 0.13 eV at +3, 0.14 eV at +2, 0.01 eV at +1 and 0.00 eV at 0.", "At a charge of +1 the defect can capture an electron from the conduction-band bottom, which frees 5.33 eV. The atoms then move, by 0.6 amu^½ Å in mass-weighted distance, and give 0.73 eV to phonons, so the emission peaks at 4.60 eV. Of that relaxation, 0.17 eV is the correction for the cell's size, mostly for the ions' polarisation beyond it. The motion and its forces are only those within the cell. By the forces that set off that motion, the phonons' mean energy is 137 meV, and so the Huang–Rhys factor is 5.3. That makes the band 0.74 eV wide at half its height in the cold, and 0.75 eV at 300 K. The two states' parabolas cross 7.3 eV up, which is the classical barrier to capture without light. Any error in DD-RSH-CAM's gap passes into these energies. Stiff modes rule the phonons' mean energy, so the Huang–Rhys factor is a lower bound. This hybrid's light, as it's calculated here, wasn't checked against measurement."]}, "run_times": ["HSE06 single point, with a search for lower states, in our DFT code, 2 runs (128 atoms): 215 to 279 s each on 8 vCPUs (AMD EPYC, Intel Xeon).", "HSE06 relaxation, with a search for lower states, in our DFT code, 9 runs (128 atoms): 81 to 2,465 s each on 8 vCPUs (AMD EPYC, Intel Xeon).", "HSE06 band edges of the host in our DFT code (2 atoms): 5 s on 16 vCPUs (AMD EPYC).", "DD-RSH-CAM single point, with a search for lower states, in our DFT code, 2 runs (128 atoms): 221 to 271 s each on 8 vCPUs (AMD EPYC, Intel Xeon).", "DD-RSH-CAM relaxation, with a search for lower states, in our DFT code, 9 runs (128 atoms): 178 to 3,393 s each on 8 vCPUs (AMD EPYC, Intel Xeon).", "DD-RSH-CAM band edges of the host in our DFT code (2 atoms): 8 s on 16 vCPUs (AMD EPYC).", "HSE06 single point of a reference in our DFT code, 2 runs (2 atoms): 8 to 65 s each on 8 vCPUs (AMD EPYC).", "r²SCAN single point, with a search for lower states, in our DFT code, 4 runs (128 atoms): 38 to 200 s each on 8 vCPUs (AMD EPYC, Intel Xeon).", "r²SCAN single point of a reference in our DFT code, 2 runs (2 atoms): 3 to 7 s each on 8 vCPUs (AMD EPYC).", "G₀W₀ of the host in our DFT code (2 atoms): 7 s on 16 vCPUs (AMD EPYC).", "G₀W₀ of a doped supercell in our DFT code, 2 runs (128 atoms): 145 to 165 s each on 16 vCPUs (Intel Xeon)."]}